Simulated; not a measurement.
{"formula": "K2Li2SnTe4", "space_group": "Fmm2", "property": "band gap", "method": {"name": "HSE06, without phonons or spin–orbit coupling, but for the values that name the coupling", "program": "dft", "known_error": "In our tests on 150 semiconductors to which it gave 1 to 4 eV, HSE06 missed the measured gap by 0.3 eV on average, and was up to about 1 eV too narrow in ionic ones."}, "notes": ["HSE06's band edges were sought on its k-mesh, at points where the ground state's bands lie at or near their edges, and where its own levels pointed to a narrower gap. So a place that symmetry doesn't fix is usually taken from those bands, and is only rough.", "The change that spin–orbit coupling makes to the gap is from HSE06 made self-consistent with it.", "In our tests on 16 gaps under 4 eV, HSE06 with the coupling was 0.2 eV narrower than measured on average, and it can be 1 eV narrower in an ionic crystal.", "Coordinates of k are in the reciprocal axes of the conventional cell."], "values": {"band_gap_eV": 1.71, "gap_type": "indirect", "valence_top_at": "near k = (0.44, 0, 0)", "conduction_bottom_at": "zone-boundary point k = (1, 1, 0)", "least_direct_gap_eV": 1.93, "least_direct_gap_at": "zone-boundary point k = (1, 1, 0)", "band_gap_with_spin_orbit_eV": 1.56, "least_direct_gap_with_spin_orbit_eV": 1.82}, "structure": {"cell": {"a": 12.287, "b": 12.283, "c": 7.443}, "sites": [["K", "8b", 0.25, 0.25, 0], ["Li", "8d", 0.116, 0, 0.1035], ["Sn", "4a", 0, 0, 0.519], ["Te", "8c", 0, 0.1711, 0.274], ["Te", "8d", 0.177, 0, 0.7474]], "relaxed_in": "r²SCAN+rVV10", "starting_structure": "a calculated one, made by putting other elements into a structure from the Materials Project or the Crystallography Open Database and relaxing it with the learned potential PET-OMat"}, "ground_state": {"method": "r²SCAN+rVV10", "program": "dft", "energy_above_hull_meV_per_atom": 7, "band_gap_eV": 1.29, "band_gap_with_spin_orbit_eV": 1.17, "magnetic_order": "none"}, "run_times": {"this_property": ["HSE06 single point with band energies, 2 runs (9 atoms): 19 s (3×3×3 k-mesh, bands at 3 k-points) and 24 s (45 k-points, bands at 6 k-points) on 16 vCPUs (Intel Xeon).", "HSE06+SOC single point with band energies (9 atoms, 3×3×3 k-mesh, bands at 3 k-points): 3.2 min on 16 vCPUs (Intel Xeon).", "Together these used 63 vCPU-minutes."]}}